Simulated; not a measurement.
{"material": "amorphous Zr₀.₇Al₀.₃O₁.₈₅ on monolayer WS₂", "family": "amorphous insulators on monolayer channels", "design": {"channel": "WS2", "host": "Zr", "guest": "Al", "share": 0.3, "nitrogen": 0}, "what": "one periodic stack of amorphous Zr₀.₇Al₀.₃O₁.₈₅ and monolayer WS₂, with two interfaces", "formula": "Al12W12Zr28H8O78S24", "method": "A stack is periodic, with one perfect trigonal prismatic sheet of 12 formula units between the two faces of a film of the insulator. The film was melted and quenched alone by the learned potential PET-MAD, with every mass set to 25 u, and four hydrogens on each face, which extra anions balance (two H₂O in an oxide). Restraints kept it within 21 Å, the anions apart, and each hydrogen on an anion near its face. That potential, with D3's dispersion, laid the sheet on the film and set the stack's height. Then r²SCAN+rVV10 relaxed its atoms for up to about eight steps at Γ, and r²SCAN at one other k-point lined up the sheet and the film's middle by the potentials at their atoms. The insulator's edges are medians over 6 cells of the glass alone, which PET-MAD quenched and r²SCAN relaxed. They are from PBE0 with 1/ε∞ of exact exchange, in one snapshot of PET-MAD's zero-point and 300 K vibrations. The sheet is cut from the 2H crystal, as r²SCAN+rVV10 relaxes that. Its edges are the free sheet's in HSE06, each moved as spin–orbit coupling moves r²SCAN's. The code is our DFT code, but for the crystal, the spin–orbit shifts and the glass's ε∞, which are VASP's.", "check_against_measurements": {"summary": "This method failed its check, against 20 barriers for holes by photoemission on MoS₂ and WS₂ of one or more layers. A change of insulator was 1.31 eV off (root mean square), where 0.5 was allowed and predicting no change gives 1.28. The values were 1.0 eV off, and the worst, one each of TiO₂ and ZnO, 2.5 eV. Three changes of channel on silica were 0.95 eV off, against 0.57. Six conduction edges by internal photoemission were from 0.4 eV too low to 1.4 eV too high. These figures are from before hydrogen was tethered to the anions in the melt. The channel's gap, which the barrier for electrons subtracts, is unchecked, as are the density, the permittivity and the bonds.", "properties": {}}, "caveats": ["The barriers rest on the dipoles of the film's faces, which the potential and the assumed amount of hydrogen set, and the standard errors leave that out. The potential feels no long-range field, and nothing keeps a film unpolarised. So a stack's barriers are for the film's middle, between faces whose own can differ by 2 eV. An insulator that is grown on a sheet may meet it quite differently, and its screening of the sheet's gap isn't included.", "A stack has a gap if r²SCAN gives it over 0.3 eV at its one k-point. The others are averaged in, and the mean is unsound if they are the majority.", "By our own rule, a cell is partly crystallised if its cations' strongest Bragg peak is over half a perfect crystal's. Glassy ones have 0.15 to 0.4 of it, and some lie between.", "The hybrid's gaps of these glasses can miss those of real films by about 2 eV either way. Silica's is 9.9 eV against a measured 8.9 (Afanas'ev and Stesmans, 2000).", "The quick quench leaves defects in some films, such as molecules of water, or silicon with under four anions."], "against_photoemission": "This very pair wasn't compared. In the check's ZrO₂ on monolayer WS₂, the barrier for holes is 0.57 eV below one group's measured value. This design may miss by another amount.", "this_stack": {"electron_barrier_ev": 1.934, "hole_barrier_ev": 2.006, "r2scan_gap_at_one_k_point_ev": 2.467}, "mean_of_all_stacks": {"electron_barrier_ev": 1.855, "hole_barrier_ev": 2.085, "percent_with_a_gap": 100.0}, "partly_crystallised": false, "strongest_bragg_peak_of_the_cations": 0.213, "closest_pair_across_without_hydrogen": {"atoms": "S–O", "angstrom": 2.86}, "hydrogens_on_no_anion": 0, "oxygens_with_two_or_more_hydrogens": 0, "quench_ps": 14.7, "structure_from_learned_potential": {"lattice_angstrom": [[10.97, 0.0, 0.0], [-5.485, 9.5, 0.0], [0.0, 0.0, 25.387]], "sites_fractional": [["W", 0.1765, 0.6601, 0.0654], ["S", 0.8436, 0.3271, 0.0032], ["S", 0.8436, 0.3264, 0.1256], ["W", 0.3426, 0.9925, 0.0646], ["S", 0.01, 0.6599, 0.0037], ["S", 0.0089, 0.6598, 0.1267], ["W", 0.1764, 0.1602, 0.065], ["S", 0.8436, 0.8264, 0.0029], ["S", 0.8425, 0.8267, 0.1262], ["W", 0.343, 0.4936, 0.0654], ["S", 0.0107, 0.1606, 0.0031], ["S", 0.0095, 0.1601, 0.1265], ["W", 0.5095, 0.826, 0.0651], ["S", 0.1772, 0.4943, 0.0037], ["S", 0.1761, 0.4936, 0.1271], ["W", 0.5098, 0.3272, 0.0646], ["S", 0.1764, 0.9934, 0.0034], ["S", 0.1772, 0.9937, 0.1263], ["W", 0.6761, 0.6607, 0.0644], ["S", 0.3431, 0.3271, 0.0035], ["S", 0.344, 0.3267, 0.1266], ["W", 0.8443, 0.9932, 0.0644], ["S", 0.5086, 0.6598, 0.0033], ["S", 0.5102, 0.6609, 0.1268], ["W", 0.6773, 0.1597, 0.0646], ["S", 0.3431, 0.8261, 0.0035], ["S", 0.344, 0.8281, 0.1265], ["W", 0.8432, 0.4935, 0.0649], ["S", 0.5099, 0.1598, 0.0032], ["S", 0.5095, 0.1595, 0.1252], ["W", 0.0095, 0.8267, 0.065], ["S", 0.6766, 0.4932, 0.003], ["S", 0.6761, 0.4945, 0.1253], ["W", 0.0106, 0.3269, 0.0647], ["S", 0.6761, 0.9917, 0.0034], ["S", 0.6783, 0.9936, 0.1254], ["Al", 0.2703, 0.4822, 0.5277], ["Al", 0.6963, 0.9092, 0.3308], ["Zr", 0.8665, 0.4931, 0.3199], ["O", 0.1337, 0.5206, 0.5565], ["O", 0.5086, 0.4255, 0.6988], ["O", 0.4622, 0.8078, 0.4261], ["O", 0.9282, 0.2471, 0.572], ["O", 0.8627, 0.5807, 0.5946], ["O", 0.7906, 0.4273, 0.7207], ["Zr", 0.6323, 0.8069, 0.5645], ["O", 0.9201, 0.9931, 0.7128], ["O", 0.7798, 0.6416, 0.7148], ["O", 0.9766, 0.0787, 0.4908], ["O", 0.0731, 0.4102, 0.7695], ["O", 0.4581, 0.0681, 0.4075], ["Al", 0.0801, 0.3782, 0.6104], ["Zr", 0.3335, 0.423, 0.415], ["O", 0.2037, 0.7296, 0.4804], ["O", 0.4578, 0.1713, 0.5685], ["O", 0.4858, 0.1923, 0.305], ["O", 0.8682, 0.2359, 0.4324], ["O", 0.9655, 0.743, 0.4937], ["O", 0.7039, 0.2118, 0.6421], ["O", 0.3135, 0.5715, 0.3676], ["O", 0.7366, 0.7088, 0.5412], ["Zr", 0.4301, 0.4793, 0.6366], ["Al", 0.4281, 0.9099, 0.3799], ["Zr", 0.7031, 0.9975, 0.8386], ["O", 0.3054, 0.2267, 0.6449], ["O", 0.5058, 0.4616, 0.3657], ["O", 0.6813, 0.3393, 0.2154], ["O", 0.2392, 0.3792, 0.5877], ["O", 0.3656, 0.8017, 0.7303], ["Al", 0.5969, 0.7658, 0.4374], ["Zr", 0.0576, 0.7504, 0.4193], ["O", 0.5212, 0.3153, 0.4648], ["O", 0.7988, 0.2691, 0.3069], ["O", 0.9233, 0.6586, 0.3631], ["Zr", 0.6701, 0.2082, 0.7221], ["O", 0.7172, 0.5413, 0.2853], ["Zr", 0.4684, 0.1107, 0.4866], ["Zr", 0.9488, 0.814, 0.5673], ["O", 0.5377, 0.5912, 0.4593], ["Zr", 0.5226, 0.0568, 0.607], ["Zr", 0.2061, 0.5434, 0.2981], ["O", 0.5458, 0.9401, 0.3271], ["O", 0.8568, 0.0532, 0.3368], ["O", 0.605, 0.5409, 0.8019], ["O", 0.9746, 0.5182, 0.4481], ["O", 0.1217, 0.7152, 0.7035], ["O", 0.2615, 0.0801, 0.4946], ["O", 0.8465, 0.1963, 0.7189], ["Zr", 0.2938, 0.2142, 0.557], ["Zr", 0.7639, 0.8001, 0.6828], ["O", 0.1078, 0.7571, 0.5749], ["O", 0.2442, 0.7796, 0.3797], ["O", 0.0418, 0.4776, 0.6598], ["O", 0.0722, 0.9321, 0.4053], ["O", 0.2038, 0.2128, 0.7489], ["Zr", 0.6212, 0.4995, 0.5073], ["Zr", 0.0902, 0.0454, 0.6601], ["Zr", 0.8214, 0.1164, 0.5033], ["O", 0.1015, 0.3247, 0.2861], ["O", 0.3974, 0.5067, 0.2711], ["Al", 0.2867, 0.885, 0.6925], ["O", 0.6276, 0.7973, 0.2735], ["Zr", 0.0069, 0.1847, 0.7538], ["O", 0.8355, 0.9261, 0.6093], ["Al", 0.7989, 0.356, 0.4475], ["O", 0.5536, 0.2845, 0.7653], ["Zr", 0.829, 0.1148, 0.6382], ["O", 0.1216, 0.2732, 0.399], ["O", 0.6633, 0.7688, 0.3731], ["O", 0.416, 0.6606, 0.5551], ["O", 0.9604, 0.8137, 0.6516], ["Al", 0.4984, 0.8497, 0.2608], ["O", 0.7727, 0.4501, 0.5041], ["O", 0.3559, 0.5761, 0.7885], ["Zr", 0.5937, 0.6074, 0.3102], ["O", 0.0302, 0.563, 0.2611], ["O", 0.6784, 0.1917, 0.4896], ["O", 0.6804, 0.1101, 0.8912], ["Zr", 0.1312, 0.1079, 0.4411], ["O", 0.4896, 0.4247, 0.5679], ["Zr", 0.2852, 0.7591, 0.5562], ["O", 0.6821, 0.0209, 0.5728], ["Zr", 0.9533, 0.2524, 0.3583], ["O", 0.688, 0.8933, 0.4877], ["O", 0.6135, 0.7669, 0.7442], ["O", 0.7247, 0.3755, 0.3876], ["O", 0.2124, 0.9947, 0.7049], ["Al", 0.6566, 0.4725, 0.7417], ["Al", 0.5475, 0.8803, 0.7276], ["Al", 0.5417, 0.6661, 0.801], ["O", 0.4661, 0.0821, 0.6907], ["O", 0.6019, 0.6768, 0.6331], ["Zr", 0.3721, 0.2093, 0.7189], ["O", 0.348, 0.8694, 0.6285], ["O", 0.6044, 0.7927, 0.85], ["O", 0.3173, 0.5521, 0.6711], ["O", 0.6409, 0.9418, 0.6693], ["Zr", 0.9278, 0.5982, 0.668], ["O", 0.2632, 0.5312, 0.4632], ["O", 0.4445, 0.9438, 0.5327], ["O", 0.6118, 0.0234, 0.7736], ["Zr", 0.626, 0.1774, 0.2627], ["Zr", 0.5084, 0.2727, 0.3763], ["Al", 0.2782, 0.6684, 0.425], ["O", 0.3277, 0.7177, 0.2599], ["O", 0.2743, 0.3289, 0.4948], ["O", 0.5577, 0.9997, 0.2236], ["Zr", 0.9827, 0.5727, 0.5236], ["O", 0.0451, 0.2186, 0.6568], ["O", 0.0341, 0.4704, 0.349], ["O", 0.3145, 0.2259, 0.3976], ["Zr", 0.2048, 0.5845, 0.7189], ["O", 0.1111, 0.0273, 0.5827], ["O", 0.9044, 0.0938, 0.8189], ["H", 0.3589, 0.4062, 0.2711], ["H", 0.6806, 0.4217, 0.2293], ["H", 0.0928, 0.2615, 0.2584], ["H", 0.0448, 0.6175, 0.2296], ["H", 0.9811, 0.4018, 0.7664], ["H", 0.6706, 0.1413, 0.9254], ["H", 0.5719, 0.4707, 0.8292], ["H", 0.2917, 0.507, 0.8129]]}, "structure_after_r2scan": {"lattice_angstrom": [[10.97, 0.0, 0.0], [-5.485, 9.5, 0.0], [0.0, 0.0, 25.387]], "sites_fractional": [["W", 0.2011, 0.6617, 0.0604], ["S", 0.8677, 0.3284, 0.9986], ["S", 0.8675, 0.328, 0.1223], ["W", 0.367, 0.994, 0.06], ["S", 0.0341, 0.6613, 0.9987], ["S", 0.0341, 0.6617, 0.1222], ["W", 0.2013, 0.1619, 0.0603], ["S", 0.8681, 0.8287, 0.9981], ["S", 0.8674, 0.8282, 0.122], ["W", 0.3676, 0.4952, 0.0606], ["S", 0.0349, 0.1623, 0.9985], ["S", 0.0344, 0.1617, 0.1222], ["W", 0.5343, 0.8284, 0.0604], ["S", 0.201, 0.495, 0.9987], ["S", 0.2008, 0.495, 0.1225], ["W", 0.5345, 0.329, 0.0602], ["S", 0.2006, 0.995, 0.9984], ["S", 0.2011, 0.9948, 0.1221], ["W", 0.701, 0.6624, 0.0598], ["S", 0.3676, 0.3289, 0.9986], ["S", 0.3681, 0.3285, 0.1224], ["W", 0.8682, 0.995, 0.0601], ["S", 0.5335, 0.6616, 0.9984], ["S", 0.5348, 0.6621, 0.1223], ["W", 0.7014, 0.1614, 0.0603], ["S", 0.3676, 0.8277, 0.9983], ["S", 0.3675, 0.8283, 0.1222], ["W", 0.8672, 0.4947, 0.0605], ["S", 0.5342, 0.1617, 0.9987], ["S", 0.5331, 0.1607, 0.1213], ["W", 0.0342, 0.8283, 0.0602], ["S", 0.7012, 0.4952, 0.9982], ["S", 0.7008, 0.4968, 0.1215], ["W", 0.0341, 0.3284, 0.0604], ["S", 0.7013, 0.9942, 0.9986], ["S", 0.7021, 0.9949, 0.1219], ["Al", 0.2632, 0.4813, 0.5291], ["Al", 0.6893, 0.9078, 0.3321], ["Zr", 0.86, 0.4923, 0.3221], ["O", 0.1263, 0.5199, 0.5579], ["O", 0.5013, 0.4237, 0.7005], ["O", 0.455, 0.8066, 0.4267], ["O", 0.9211, 0.2458, 0.5736], ["O", 0.856, 0.5805, 0.5962], ["O", 0.7846, 0.4268, 0.7222], ["Zr", 0.6249, 0.8053, 0.5658], ["O", 0.9089, 0.994, 0.7132], ["O", 0.7721, 0.6397, 0.7154], ["O", 0.969, 0.0748, 0.4926], ["O", 0.0651, 0.4106, 0.7705], ["O", 0.4498, 0.0662, 0.4085], ["Al", 0.0732, 0.3776, 0.6121], ["Zr", 0.3265, 0.4215, 0.4165], ["O", 0.1964, 0.7302, 0.4812], ["O", 0.4508, 0.1707, 0.5699], ["O", 0.4848, 0.1939, 0.3052], ["O", 0.8631, 0.2357, 0.4347], ["O", 0.9587, 0.7428, 0.4954], ["O", 0.6976, 0.2115, 0.6431], ["O", 0.3061, 0.5694, 0.3693], ["O", 0.7303, 0.7079, 0.543], ["Zr", 0.4234, 0.4781, 0.6382], ["Al", 0.4201, 0.9084, 0.3804], ["Zr", 0.6939, 0.9993, 0.8409], ["O", 0.2998, 0.2273, 0.6464], ["O", 0.5001, 0.461, 0.3672], ["O", 0.6789, 0.3362, 0.2134], ["O", 0.2331, 0.38, 0.5895], ["O", 0.359, 0.8025, 0.7316], ["Al", 0.5893, 0.7641, 0.4385], ["Zr", 0.0503, 0.7491, 0.4213], ["O", 0.5135, 0.3145, 0.4663], ["O", 0.7927, 0.2709, 0.3079], ["O", 0.9109, 0.6544, 0.3666], ["Zr", 0.6641, 0.2082, 0.723], ["O", 0.7099, 0.5369, 0.2861], ["Zr", 0.4607, 0.1099, 0.4875], ["Zr", 0.9433, 0.8166, 0.5687], ["O", 0.5305, 0.5902, 0.4609], ["Zr", 0.5165, 0.0562, 0.6079], ["Zr", 0.1998, 0.5435, 0.2999], ["O", 0.5396, 0.9399, 0.3279], ["O", 0.849, 0.0529, 0.3386], ["O", 0.6017, 0.5428, 0.8033], ["O", 0.9673, 0.5166, 0.4506], ["O", 0.1152, 0.7155, 0.7047], ["O", 0.2539, 0.0788, 0.4964], ["O", 0.8395, 0.1959, 0.72], ["Zr", 0.2869, 0.2129, 0.559], ["Zr", 0.7563, 0.7987, 0.6841], ["O", 0.1007, 0.7573, 0.5764], ["O", 0.2361, 0.7769, 0.3804], ["O", 0.037, 0.4788, 0.6611], ["O", 0.0668, 0.9313, 0.4064], ["O", 0.1899, 0.2027, 0.7473], ["Zr", 0.6141, 0.4981, 0.5089], ["Zr", 0.0835, 0.0462, 0.6631], ["Zr", 0.8142, 0.1143, 0.5047], ["O", 0.0946, 0.3244, 0.2885], ["O", 0.3905, 0.5075, 0.2727], ["Al", 0.2798, 0.8836, 0.6932], ["O", 0.6216, 0.7958, 0.275], ["Zr", 0.9988, 0.1857, 0.7556], ["O", 0.8269, 0.9244, 0.6104], ["Al", 0.792, 0.3544, 0.4495], ["O", 0.5467, 0.283, 0.7664], ["Zr", 0.8221, 0.1131, 0.6398], ["O", 0.1142, 0.2711, 0.401], ["O", 0.6562, 0.7674, 0.3744], ["O", 0.4087, 0.6603, 0.5562], ["O", 0.9532, 0.8143, 0.6533], ["Al", 0.4932, 0.8488, 0.2617], ["O", 0.7651, 0.4475, 0.5063], ["O", 0.3497, 0.5766, 0.7905], ["Zr", 0.5882, 0.6052, 0.3111], ["O", 0.0254, 0.5664, 0.2638], ["O", 0.6703, 0.1894, 0.4908], ["O", 0.6657, 0.1207, 0.8883], ["Zr", 0.1247, 0.1063, 0.4425], ["O", 0.4835, 0.4246, 0.5697], ["Zr", 0.2777, 0.7589, 0.5566], ["O", 0.6753, 0.0195, 0.574], ["Zr", 0.9466, 0.2519, 0.3601], ["O", 0.6802, 0.8912, 0.4889], ["O", 0.6066, 0.7655, 0.7453], ["O", 0.7171, 0.3716, 0.3895], ["O", 0.2063, 0.9928, 0.7058], ["Al", 0.6497, 0.4713, 0.7432], ["Al", 0.5407, 0.8791, 0.7288], ["Al", 0.5358, 0.6662, 0.8025], ["O", 0.4594, 0.0821, 0.6915], ["O", 0.5946, 0.6758, 0.6345], ["Zr", 0.3658, 0.2073, 0.7202], ["O", 0.3416, 0.8684, 0.6293], ["O", 0.5969, 0.7947, 0.851], ["O", 0.3136, 0.553, 0.6738], ["O", 0.6311, 0.9411, 0.67], ["Zr", 0.9211, 0.599, 0.6695], ["O", 0.2561, 0.5304, 0.4647], ["O", 0.4375, 0.944, 0.534], ["O", 0.6067, 0.0225, 0.7743], ["Zr", 0.6232, 0.1768, 0.2621], ["Zr", 0.5021, 0.2715, 0.3766], ["Al", 0.2708, 0.6664, 0.4259], ["O", 0.3214, 0.7191, 0.2625], ["O", 0.2679, 0.3283, 0.4967], ["O", 0.5582, 0.9984, 0.2238], ["Zr", 0.9741, 0.5719, 0.5261], ["O", 0.0387, 0.2199, 0.6583], ["O", 0.0275, 0.4695, 0.3514], ["O", 0.3082, 0.2247, 0.399], ["Zr", 0.1983, 0.5848, 0.7203], ["O", 0.1039, 0.0288, 0.5852], ["O", 0.8951, 0.0961, 0.8206], ["H", 0.3533, 0.4076, 0.2683], ["H", 0.6823, 0.4206, 0.2274], ["H", 0.0961, 0.2571, 0.2648], ["H", 0.0474, 0.6316, 0.2352], ["H", 0.9733, 0.403, 0.7663], ["H", 0.6133, 0.1323, 0.9163], ["H", 0.5733, 0.4768, 0.832], ["H", 0.2861, 0.5186, 0.8177]]}, "definitions": "The barrier for holes is the channel's valence edge less the insulator's, and that for electrons is the insulator's conduction edge less the channel's. By our own rule, the glass's valence edge passes over one filled level for every 20 anions, which in oxides usually puts it 0.2 to 0.7 eV under the highest, and with nitrogen can put it further. Its conduction edge passes over up to as many empty levels that are spread over fewer than ten atoms.", "run_times": ["r²SCAN and HSE06 on the channel in our DFT code, 2 runs (3 to 12 atoms): 22 to 28 s each on 16 vCPUs (AMD EPYC, Intel Xeon).", "melt, quench and vibrations of the glass with PET-MAD, 6 runs (114 atoms): 1,701 to 1,749 s each on 4 vCPUs (AMD EPYC).", "r²SCAN relaxation of the glass in our DFT code, 6 runs (114 atoms): 88 to 669 s each on 16 vCPUs (AMD EPYC).", "levels of the glass in our DFT code, once with HSE06 and twice with dielectric-dependent PBE0, 6 runs (114 atoms): 209 to 320 s each on 16 vCPUs (AMD EPYC).", "melt and quench of the film with PET-MAD, 16 runs (126 atoms): 695 to 2,047 s each on 4 vCPUs (AMD EPYC, Intel Xeon).", "relaxation of the sheet on the film with PET-MAD and D3, 16 runs (162 atoms): 401 to 667 s each on 4 vCPUs (AMD EPYC).", "r²SCAN+rVV10 relaxation of the stack in our DFT code, 16 runs (162 atoms): 51 to 120 s each on 16 vCPUs (AMD EPYC, Intel Xeon)."]}